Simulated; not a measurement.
{"series": "dissociative adsorption, as the reaction changes (crystal: GaN; face: (10-10); cover of the other sites: none; at two bonded surface atoms (bare Al and bare N))", "what_changes": "the reaction", "about": "These values are gathered from the members' own records, and the series may have further members that aren't given here. A pair of members is compared in the methods that have both. The methods disagree on it if two put it in opposite orders, each by more than any stated margin, and it's otherwise too close to tell if one is within that margin. Signs are counted likewise. A percentage is null where the mean size is within the margin. Agreement between methods doesn't show that they're right.", "quantities": [{"quantity": "the largest rise on the whole way from the reactants to the products, any desorption included, in eV", "methods_and_checks": ["Plane-wave PAW DFT on slabs in the DFT code, with no zero-point terms. A learned potential proposed the structures, r²SCAN+rVV10 converged them, and any other method is a single point on those. This sort of step missed our check against measurements. Against 3 measured activation energies of hydrides' and HCl's sticking on Si(001) and Ge(001), with zero-point terms added and the lowest of our mechanisms for each, r²SCAN+rVV10 was off by 0.33 eV on average (98% of their mean size), and too low in each. On the same structures the error was 0.26 eV (77%) in HSE06-D3(BJ), 0.21 eV (62%) in rev-vdW-DF2, 0.19 eV (57%) in RPBE. An apparent activation energy of sticking is only a rough measure of the saddle's energy from the gas. RPBE has no dispersion term, so can put a state that dispersion binds, as it does a large adsorbed molecule, far too high. The methods' agreement is therefore also counted without it."], "members": [{"member": "Ga(CH₃)₃(g) → Ga(CH₃)₂* + CH₃*", "note": "No saddle was found.", "r²SCAN+rVV10": 0.0}, {"member": "NH₃(g) → NH₂* + H*", "note": "Its own record lists a doubt.", "r²SCAN+rVV10": 0.82, "HSE06-D3(BJ)": 0.8, "rev-vdW-DF2": 0.8, "RPBE": 0.76, "ωB97M-V": 0.9}]}, {"quantity": "the reaction energy, in eV", "methods_and_checks": ["Plane-wave PAW DFT on slabs in the DFT code, with no zero-point terms. A learned potential proposed the structures, r²SCAN+rVV10 converged them, and any other method is a single point on those. This sort of step missed our check against measurements. Against 3 measured activation energies of hydrides' and HCl's sticking on Si(001) and Ge(001), with zero-point terms added and the lowest of our mechanisms for each, r²SCAN+rVV10 was off by 0.33 eV on average (98% of their mean size), and too low in each. On the same structures the error was 0.26 eV (77%) in HSE06-D3(BJ), 0.21 eV (62%) in rev-vdW-DF2, 0.19 eV (57%) in RPBE. An apparent activation energy of sticking is only a rough measure of the saddle's energy from the gas. RPBE has no dispersion term, so can put a state that dispersion binds, as it does a large adsorbed molecule, far too high. The methods' agreement is therefore also counted without it."], "members": [{"member": "Ga(CH₃)₃(g) → Ga(CH₃)₂* + CH₃*", "r²SCAN+rVV10": -2.54, "HSE06-D3(BJ)": -2.69, "rev-vdW-DF2": -2.26, "RPBE": -1.19, "ωB97M-V": -2.58}, {"member": "NH₃(g) → NH₂* + H*", "note": "Its own record lists a doubt.", "r²SCAN+rVV10": -2.53, "HSE06-D3(BJ)": -2.53, "rev-vdW-DF2": -2.34, "RPBE": -1.94, "ωB97M-V": -2.54}], "agreement": {"margin": 0.03, "all methods but RPBE": {"on_each_member's_sign": {"agree": 2, "disagree": 0}, "on_each_pair's_order": {"agree": 0, "disagree": 1}}, "all methods": {"on_each_member's_sign": {"agree": 2, "disagree": 0}, "on_each_pair's_order": {"agree": 0, "disagree": 1}}, "HSE06-D3(BJ) against r²SCAN+rVV10": {"on_each_member's_sign": {"agree": 2, "disagree": 0}, "on_each_pair's_order": {"agree": 0, "disagree": 0, "too_close_to_tell": 1}, "mean_difference": -0.075, "mean_absolute_difference_as_percent_of_the_mean_size": 3.0, "mean_absolute_difference_in_changes_between_members_as_percent_of_their_mean_size": null}, "rev-vdW-DF2 against r²SCAN+rVV10": {"on_each_member's_sign": {"agree": 2, "disagree": 0}, "on_each_pair's_order": {"agree": 0, "disagree": 0, "too_close_to_tell": 1}, "mean_difference": 0.235, "mean_absolute_difference_as_percent_of_the_mean_size": 9.3, "mean_absolute_difference_in_changes_between_members_as_percent_of_their_mean_size": null}, "ωB97M-V against r²SCAN+rVV10": {"on_each_member's_sign": {"agree": 2, "disagree": 0}, "on_each_pair's_order": {"agree": 0, "disagree": 0, "too_close_to_tell": 1}, "mean_difference": -0.025, "mean_absolute_difference_as_percent_of_the_mean_size": 1.0, "mean_absolute_difference_in_changes_between_members_as_percent_of_their_mean_size": null}, "RPBE against r²SCAN+rVV10": {"on_each_member's_sign": {"agree": 2, "disagree": 0}, "on_each_pair's_order": {"agree": 0, "disagree": 0, "too_close_to_tell": 1}, "mean_difference": 0.97, "mean_absolute_difference_as_percent_of_the_mean_size": 38.3, "mean_absolute_difference_in_changes_between_members_as_percent_of_their_mean_size": null}}}]}